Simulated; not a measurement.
{"formula": "ScCo", "space_group": "Pm-3m", "property": "phonon-limited electrical resistivity", "method": {"name": "An attempt at harmonic phonons and their coupling to each spin's electrons by linear response in PBEsol, without spin–orbit coupling", "program": "dft", "known_error": "It leaves out magnons and disorder of the spins, and in our tests it gave 0.24 to 0.79 times the measured resistivities of seven magnets that are ordered at 300 K, and Fe's current a polarisation of 21%, against 77% measured in a film (arXiv:2412.20531)."}, "notes": ["It's in PBEsol since the DFT code's linear response in r²SCAN doesn't take magnets.", "The remaining notes are on the crystal's structure and ground state.", "r²SCAN can give a metal moments that are too large, or that the real one lacks, and can choose the wrong order."], "caution": "The crystal's structure or ground state is in some doubt; see the notes after the results.", "structure": {"cell": {"a": 3.138}, "sites": [["Sc", "1a", 0, 0, 0], ["Co", "1b", 0.5, 0.5, 0.5]], "relaxed_in": "r²SCAN", "starting_structure": "a measured one from the Crystallography Open Database"}, "values": {"resistivity_300K_microohm_cm": null}, "ground_state": {"method": "r²SCAN", "program": "dft", "energy_above_hull_meV_per_atom": 0, "magnetic_order": "antiferromagnetic"}, "notes_on_the_results": {"notes": ["No value is given. PBEsol loses its moments, so the response would be of another state than the ground state's. Either state may be the real one.", "The remaining notes are on the crystal's structure and ground state.", "In its magnetic order, a distortion strains the crystal by up to 1.5%, which is averaged out in the structure that is given."]}, "run_times": {"this_property": ["PBEsol single point (4 atoms, 150 k-points, spin-polarised): 6 s on 4 vCPUs (AMD EPYC).", "PBEsol relaxation (4 atoms, 576 k-points, spin-polarised, 6 steps): 19 s on 4 vCPUs (AMD EPYC).", "PBEsol relaxation (4 atoms, 3,584 k-points, spin-polarised, 5 steps): 16 s on 16 vCPUs (AMD EPYC).", "Together these used 5.9 vCPU-minutes."]}}